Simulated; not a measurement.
{"formula": "TiVGa2", "space_group": "P4/mmm", "property": "optical response and colour of a metal", "method": {"name": "r²SCAN", "program": "dft", "known_error": "In our tests on 21 metals, its reflectance near 633 nm missed the measured one by 4 percentage points in the median, but by 19 to 28 in copper, TiN and AuAl₂, and in an earlier test by 38 in VN."}, "notes": ["The spectrum is that of independent particles, without local fields or spin–orbit coupling. The free electrons' damping isn't calculated, but taken as 0.1 eV. The transitions between bands are smeared by 0.1 eV, and their lifetimes, which would smooth peaks and dips, are left out.", "A reflectance is a flat surface's at normal incidence, and the colour is that of its mirror reflection in daylight. They and ε are means over polarisations. The film is free-standing and has that mean ε, and the sunlight is AM1.5G. The sphere is far smaller than the wavelength, and a value for a range is a mean over photon energy.", "These are the figures of the magnetic order that is given, and can change much with that order. The plasma energy and colour can be far off if the moments are false.", "The lowest plasmon is taken as the first energy at which ε₁ rises through zero with an ε₂ under 2, or under 5 if that zero is sharp. The strongest peak of energy loss can lie far higher. Over 8 eV ε₁ often grazes zero, so the plasmon can be many eV wide, and another zero could have counted. Its energy hasn't been tested against measurement.", "The remaining notes are on the crystal's structure and ground state.", "r²SCAN can give a metal moments that are too large, or that the real one lacks, and can choose the wrong order."], "structure": {"cell": {"a": 3.877, "c": 3.944}, "sites": [["Ti", "1a", 0, 0, 0], ["V", "1c", 0.5, 0.5, 0], ["Ga", "2e", 0, 0.5, 0.5]], "relaxed_in": "r²SCAN", "starting_structure": "a calculated one from the Alexandria database"}, "values": {"unscreened_plasma_energy_of_free_electrons_eV": 3.87, "least_unscreened_plasma_energy_over_polarisations_eV": 3.76, "polarisation_of_plasmon_and_onset": "none, as they are those of the mean ε", "lowest_plasmon_eV": 16.15, "interband_onset_eV": null, "reflectance_percent": {"450 nm": 47, "550 nm": 47, "633 nm": 50, "650 nm": 50}, "permittivity_at_633_nm": {"ε1": 3.2, "ε2": 19}, "interband_ε2": {"0.5 eV": 35, "0.75 eV": 28, "1 eV": 36, "1.25 eV": 27, "1.5 eV": 21, "2 eV": 18, "3 eV": 15, "5 eV": 11}, "colour_CIELAB": {"L*": 75, "a*": 1, "b*": 1, "C*": 1}, "sunlight_absorbed_by_an_opaque_piece_percent": 47, "daylight_through_a_10_nm_film_percent": 26, "width_of_hyperbolic_range_eV": 0.0, "absorption_of_a_small_sphere_in_water_um2_per_um3": {"400 to 700 nm": 14, "700 to 1350 nm": 5.6}, "mean_interband_ε2_from_800_to_2500_nm": 29}, "ground_state": {"method": "r²SCAN", "program": "dft", "energy_above_hull_meV_per_atom": 3, "magnetic_order": "antiferromagnetic"}, "notes_on_the_results": {"notes": ["The free electrons' plasma energy is 3.87 eV (3.8 across c and 4.1 along c). The mean ε₁ first rises through zero at 0.70 eV, but with an ε₂ of 30 that is too damped to count as a plasmon. The lowest zero that is sharp, or has little loss, is the plasmon at 16.15 eV.", "Up to 8 eV, the mean ε₂ of the transitions between bands has local peaks of 37 at 1.0 eV and 15 at 5.8 eV. It is already over 1 at 0.3 eV, the lowest energy that is looked at, so no onset is given. A clear window, in which it stays under 1 just above the plasmon, is looked for only where the plasmon lies under 5 eV.", "The absorption of a small sphere of it in water has no strong, clear peak between 0.5 and 5 eV, but rises to 37 μm² per μm³ by 5 eV. The sphere's plasmon needs ε₁ near −3.5 and a small ε₂.", "From 5.64 eV to 6.20 eV, ε₁ is negative for one polarisation and positive for another, and that is the widest of several such stretches. But to count as hyperbolic it has to be larger in size than ε₂ in both, and no such range is 0.05 eV wide. Within that stretch it comes nearest at 5.75 eV, where ε is −1.9 + 17i across c and 1.1 + 10i along c."]}, "run_times": {"this_property": ["r²SCAN single point with independent-particle optics (8 atoms, 810 k-points, 405-point k-mesh for the optics, 109 bands, k·p interpolation between the k-points, spin-polarised): 63 s on 4 vCPUs (AMD EPYC)."]}}